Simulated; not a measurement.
{"formula": "SrCo(PO4)2", "space_group": "C2/m", "property": "orbital make-up of the electronic states", "method": {"name": "r²SCAN+U (U = 2.3 eV on Co), with Löwdin's projections of the states", "program": "our DFT code", "known_error": "In our tests on eleven compounds of Cr to Ni, VASP's U, which acts on other orbitals than our DFT code's, gave the d states 1 to 9 points more of the valence edge, in one made the lowest empty state another band's, and moved the d states' centre up by up to 0.4 eV and the anion's p down by up to 0.6 in the five where those were compared, while another choice of orbitals often changes a share by 10 to 60% of itself."}, "notes": ["Our DFT code projects the states on free atoms' orbitals, made orthogonal by Löwdin's method, and our own script averages over energy, so counts and shares are approximate.", "A shell's centre is the mean energy of the middle 80% of its filled states, over all its element's atoms, and its marks are the means around their 10% and 90% points. Its count includes its share of the bonds, so a formally empty shell has one too.", "What a shell has below the lowest energy that is counted, as in the 2s bands of N, O and F, is left out, so its count can be short.", "Energies are from the valence-band top, and states are counted down to −12 eV. A shell may have gaps between its marks, so its centre is a mean and needn't be a level. Weight in a distant band can pull a mark far out, and the centre too.", "The U lowers the filled states of the shell that it acts on and raises the empty ones, so these figures depend on its size.", "The shares of the highest filled and the lowest empty state are means over any states that are degenerate with them. Those within 0.3 eV can differ, since a flatter band nearby can outweigh that state.", "The rest of the states lies in shells that aren't named, such as most elements' outer s, or in no orbital, as between the atoms. Most metals' empty p shells aren't projected on, so their neighbours' counts and shares take in part of that weight.", "The empty d shell of Sr is projected on for the shares, and not for the counts.", "The d shell of Sr is wide enough to take in part of the neighbours' states, so its weight in the filled states can be too high.", "The remaining notes are on the crystal's structure and ground state.", "In our tests on oxides, the gap in r²SCAN with a U missed measured ones by 0.5 eV on average, and was about as often too wide as too narrow.", "r²SCAN+U can choose the wrong magnetic order, or give one to a crystal that really has none."], "caution": "The crystal's structure or ground state is in some doubt; see the notes after the results.", "values": {"filled_shells": {"Co 3d": {"electrons_per_atom": 6.9, "centre_eV": -3.63, "lower_mark_eV": -6.4, "upper_mark_eV": -1.1}, "P 3p": {"electrons_per_atom": 1.0, "centre_eV": -5.07, "lower_mark_eV": -6.8, "upper_mark_eV": -2.4}, "O 2p": {"electrons_per_atom": 5.0, "centre_eV": -2.95, "lower_mark_eV": -6.7, "upper_mark_eV": -0.6}}, "shares_within_0.3_eV_of_the_valence_band_top_percent": {"O 2p": 92, "Co 3d": 7, "the rest": 1}, "shares_within_0.3_eV_of_the_conduction_band_bottom_percent": {"Co 3d": 62, "O 2p": 36, "P 3p": 1, "the rest": 1}, "shares_of_the_highest_filled_state_percent": {"O 2p": 98, "Co 3d": 1, "the rest": 1}, "shares_of_the_lowest_empty_state_percent": {"Co 3d": 68, "O 2p": 30, "P 3p": 1, "the rest": 2}}, "structure": {"cell": {"a": 7.699, "b": 5.089, "c": 7.319, "beta": 94.97}, "sites": [["Sr", "2a", 0, 0, 0], ["Co", "2c", 0, 0, 0.5], ["P", "4i", 0.3721, 0, 0.7037], ["O", "4i", 0.2349, 0, 0.5371], ["O", "4i", 0.3105, 0, 0.894], ["O", "8j", 0.0133, 0.2505, 0.3114]], "relaxed_in": "r²SCAN+U (U = 2.3 eV on Co)", "starting_structure": "a calculated one from the Alexandria database"}, "ground_state": {"method": "r²SCAN+U", "program": "our DFT code", "energy_above_hull_meV_per_atom": 88, "magnetic_order": "antiferromagnetic"}, "notes_on_the_results": {"notes": ["The remaining notes are on the crystal's structure and ground state.", "The electrons with a U may settle in several states, and this is the lowest that a search found in this cell."]}, "run_times": {"this_property": ["Our DFT code, r²SCAN+U single point with density of states, 2 runs (24 atoms, 144 k-points, 1,152-point k-mesh for the density of states, spin-polarised): 1.8 to 1.9 min each on 16 vCPUs (AMD EPYC).", "Of these, the runs added for the analysis of the shells (methods run: r²SCAN+U) used 30 vCPU-minutes.", "Of these, the runs added for the analysis of the band edges (methods run: r²SCAN+U) used 29 vCPU-minutes.", "A calculation may also rest on runs that weren't added for it."]}}